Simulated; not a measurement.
{"formula": "MgMn2FeC", "space_group": "P4/mmm", "property": "Bader charges", "method": {"name": "r²SCAN, with Bader's analysis of the density", "program": "our DFT code", "known_error": "In our tests on over 100 crystals, our DFT code's and VASP's mean charges of an element differed by 0.01 e in the median, and by about 0.3 e at most, in perchlorates, where our DFT code's match a calculation with all the electrons."}, "notes": ["A Bader charge is not an oxidation state: in a salt it's usually smaller, and in an alloy it also counts how the atoms share the space.", "Our own script averages the atoms' charges, and gives any maximum of the density on a bond between two like atoms of a non-metal or metalloid to those atoms.", "Electrons between the atoms, as in an electride, count as an atom's unless the density has a maximum there.", "The remaining notes are on the crystal's structure and ground state.", "r²SCAN puts the magnetic metals Cr, Fe and Co too low in energy beside many of their compounds, so one that has been made can seem unstable, most of all where that element is among its competing phases.", "A non-collinear magnetic order, of which none was calculated, may be lower.", "r²SCAN can give a metal moments that are too large, or that the real one lacks, and can choose the wrong order.", "r²SCAN's large moments on Mn made several metals' volumes over 5% too large in our tests."], "caution": "The crystal's structure or ground state is in some doubt; see the notes after the results.", "structure": {"cell": {"a": 4.051, "c": 3.861}, "sites": [["Mg", "1a", 0, 0, 0], ["Mn", "2e", 0, 0.5, 0.5], ["Fe", "1c", 0.5, 0.5, 0], ["C", "1d", 0.5, 0.5, 0.5]], "relaxed_in": "r²SCAN", "starting_structure": "a calculated one from the Alexandria database"}, "values": {"mean_charges_e": {"Mg": 1.53, "Mn": 0.17, "Fe": -0.1, "C": -1.75}, "mean_basin_volumes_Å3": {"Mg": 5.8, "Mn": 15.3, "Fe": 15.7, "C": 11.2}}, "ground_state": {"method": "r²SCAN", "program": "our DFT code", "energy_above_hull_meV_per_atom": 53, "magnetic_order": "antiferromagnetic"}, "notes_on_the_results": {"notes": ["The remaining notes are on the crystal's structure and ground state.", "In its magnetic order, a distortion strains the crystal by up to 0.9% and shifts atoms by up to 0.05 Å, which is averaged out in the structure that is given."]}, "run_times": {"this_property": ["Our DFT code, r²SCAN single point with Bader charges (20 atoms, 405 k-points, spin-polarised): 76 s on 16 vCPUs (AMD EPYC)."]}}